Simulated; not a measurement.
{"formula": "Sr8PtAu2", "space_group": "C2/m", "property": "Mössbauer parameters", "of": {"nucleus": "197Au"}, "method": {"name": "r²SCAN", "program": "dft", "known_error": "Those of linear gold(I) were 11 to 38% too small, and those of square-planar gold(III) up to 1.9 mm/s off, most of all where the measured one is near zero."}, "notes": ["Spin–orbit coupling is left out, which can move the gradients at and beside Pt and Au. In our tests it moved some heavy elements' by next to nothing, and Bi's in Bi₂Se₃ by over half.", "The line was fitted to shifts from −1.47 to +2.45 mm/s, so one outside that range may be further off."], "structure": {"cell": {"a": 13.453, "b": 9.691, "c": 7.443, "beta": 107.92}, "sites": [["Sr", "4i", 0.1353, 0, 0.7529], ["Sr", "4i", 0.421, 0, 0.2324], ["Sr", "8j", 0.1439, 0.2042, 0.2524], ["Pt", "2a", 0, 0, 0], ["Au", "4i", 0.3152, 0, 0.5565]], "relaxed_in": "r²SCAN", "starting_structure": "a calculated one from the Alexandria database"}, "values": {"sites": {"Au": {"isomer_shift_mm_per_s": null, "quadrupole_splitting_mm_per_s": -1.25, "Vzz_1e21_V_per_m2": -11.6, "asymmetry": 0.29, "Vzz_axis": "at 77° to its shortest bond (to Sr)"}}}, "ground_state": {"method": "r²SCAN", "program": "dft", "energy_above_hull_meV_per_atom": 20, "magnetic_order": "none"}, "notes_on_the_results": {"notes": ["The parameters are for atoms at rest. Velocities are for the γ ray of 77.3 keV. The splitting has the sign of eQVzz, for the ground level's tabulated quadrupole moment Q of +547 mb (Stone, IAEA, INDC(NDS)-0833, 2021).", "At Au the isomer shift comes out as +7.48 mm/s.", "By Löwdin's projections in the DFT code, Au's d orbitals hold 9.69 electrons, and dxy + dx²−y² − (dxz + dyz)/2 − dz² is −0.01, with z along the axis of Vzz. These counts move charge from anions to cations, so they compare only between sites with like neighbours, and to about 0.03 electron. A positive imbalance makes Vzz more positive, but uneven p orbitals, which aren't counted, often outweigh it.", "The isomer shift is against a source in Pt, from the density at the nucleus by a straight line that is fitted to the measured shifts of 12 sites. It misses those by nearly a fifth of their range, so the shift isn't given as a value."]}, "run_times": {"this_property": ["r²SCAN single point with electric field gradients (11 atoms, 441 k-points): 2.0 min on 4 vCPUs (Intel Xeon).", "r²SCAN single point with electric field gradients on a coarser k-mesh as a check (11 atoms, 196 k-points): 36 s on 4 vCPUs (Intel Xeon).", "r²SCAN single point (11 atoms, 196 k-points): 26 s on 16 vCPUs (AMD EPYC).", "Together these used 17 vCPU-minutes."]}}